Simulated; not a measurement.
{"series": "infrared bands: on β-Si₃N₄(0001) with 6.0 NH₂ and 6.0 NH per nm²: a precursor of Hf binds at N–H and loses NMe₂ as HNMe₂", "what_changes": "the rest of the precursor", "about": "These values are gathered from the members' own records, and the series may have further members that aren't given here. A pair of members is compared in the methods that have both. The methods disagree on it if two put it in opposite orders, each by more than any stated margin, and it's otherwise too close to tell if one is within that margin. Signs are counted likewise. A percentage is null where the mean size is within the margin. Agreement between methods doesn't show that they're right.", "quantities": [{"quantity": "the harmonic wavenumber of the mean N–H stretch of hydrogen-bonded NH₂ on A, after the step, in cm⁻¹", "methods_and_checks": ["Plane-wave PAW DFT on slabs in VASP 6.6.1, with each method's force constants at its own minimum, for the atoms around the named group alone. In the quantity's name, M stands for an added group's central atom, A for one of the face's own atoms other than C, N, O or a chalcogen, and Hal for a halogen. A mean is over r²SCAN+rVV10's modes of that motion, by our code's assignment, whatever their phase or intensity, so neither it nor a highest mode need be where a member's band peaks. The other methods' modes are matched to those. Anharmonicity, which these values lack, lowers a stretch of H by about 4%, or more if it's hydrogen-bonded. Against 27 measured bands of groups on oxides and nitrides, mostly as powders or films, r²SCAN+rVV10's wavenumbers (with anharmonicity for stretches of H, and otherwise harmonic) are a median 1.5% off, or 27 cm⁻¹, with 11 too high. 25 are within 6%, and the worst is 9% off. Of 24 differences of 20 cm⁻¹ or more between like bands, 19 have the right sign, and their median error is 60%. 2 more measured bands couldn't be matched with a calculated one. 1 hadn't finished, and couldn't turn the verdict. That missed our marks, which were a median of 2.5%, nine in ten within 6%, four signs in five, and differences to 50%."], "members": [{"member": "Hf(NMe₂)₄", "note": "Here it's the mean N–H stretch of hydrogen-bonded NH₂ on Si.", "r²SCAN+rVV10": 3480.0, "rev-vdW-DF2": 3367.0, "PBEsol": 3342.0}, {"member": "HfCp(NMe₂)₃", "note": "Here it's the mean N–H stretch of hydrogen-bonded NH₂ on Si.", "r²SCAN+rVV10": 3499.0, "rev-vdW-DF2": 3388.0, "PBEsol": 3370.0}], "agreement": {"margin": 10.0, "all methods": {"on_each_member's_sign": {"agree": 2, "disagree": 0}, "on_each_pair's_order": {"agree": 1, "disagree": 0}}, "rev-vdW-DF2 against r²SCAN+rVV10": {"on_each_member's_sign": {"agree": 2, "disagree": 0}, "on_each_pair's_order": {"agree": 1, "disagree": 0}, "mean_difference": -112.0, "mean_absolute_difference_as_percent_of_the_mean_size": 3.2, "mean_absolute_difference_in_changes_between_members_as_percent_of_their_mean_size": 10.5}, "PBEsol against r²SCAN+rVV10": {"on_each_member's_sign": {"agree": 2, "disagree": 0}, "on_each_pair's_order": {"agree": 1, "disagree": 0}, "mean_difference": -134.0, "mean_absolute_difference_as_percent_of_the_mean_size": 3.8, "mean_absolute_difference_in_changes_between_members_as_percent_of_their_mean_size": 47.4}}}, {"quantity": "the harmonic wavenumber of the mean umbrella of CH₃ on N, after the step, in cm⁻¹", "methods_and_checks": ["Plane-wave PAW DFT on slabs in VASP 6.6.1, with each method's force constants at its own minimum, for the atoms around the named group alone. In the quantity's name, M stands for an added group's central atom, A for one of the face's own atoms other than C, N, O or a chalcogen, and Hal for a halogen. A mean is over r²SCAN+rVV10's modes of that motion, by our code's assignment, whatever their phase or intensity, so neither it nor a highest mode need be where a member's band peaks. The other methods' modes are matched to those. Anharmonicity, which these values lack, lowers a stretch of H by about 4%, or more if it's hydrogen-bonded. Against 27 measured bands of groups on oxides and nitrides, mostly as powders or films, r²SCAN+rVV10's wavenumbers (with anharmonicity for stretches of H, and otherwise harmonic) are a median 1.5% off, or 27 cm⁻¹, with 11 too high. 25 are within 6%, and the worst is 9% off. Of 24 differences of 20 cm⁻¹ or more between like bands, 19 have the right sign, and their median error is 60%. 2 more measured bands couldn't be matched with a calculated one. 1 hadn't finished, and couldn't turn the verdict. That missed our marks, which were a median of 2.5%, nine in ten within 6%, four signs in five, and differences to 50%."], "members": [{"member": "Hf(NMe₂)₄", "r²SCAN+rVV10": 1430.0, "rev-vdW-DF2": 1391.0, "PBEsol": 1364.0}, {"member": "HfCp(NMe₂)₃", "r²SCAN+rVV10": 1434.0, "rev-vdW-DF2": 1395.0, "PBEsol": 1369.0}], "agreement": {"margin": 10.0, "all methods": {"on_each_member's_sign": {"agree": 2, "disagree": 0}, "on_each_pair's_order": {"agree": 0, "disagree": 0, "too_close_to_tell": 1}}, "rev-vdW-DF2 against r²SCAN+rVV10": {"on_each_member's_sign": {"agree": 2, "disagree": 0}, "on_each_pair's_order": {"agree": 0, "disagree": 0, "too_close_to_tell": 1}, "mean_difference": -39.0, "mean_absolute_difference_as_percent_of_the_mean_size": 2.7, "mean_absolute_difference_in_changes_between_members_as_percent_of_their_mean_size": null}, "PBEsol against r²SCAN+rVV10": {"on_each_member's_sign": {"agree": 2, "disagree": 0}, "on_each_pair's_order": {"agree": 0, "disagree": 0, "too_close_to_tell": 1}, "mean_difference": -65.5, "mean_absolute_difference_as_percent_of_the_mean_size": 4.6, "mean_absolute_difference_in_changes_between_members_as_percent_of_their_mean_size": null}}}, {"quantity": "the harmonic wavenumber of the highest heavy-atom stretch of CH₃ on N, after the step, in cm⁻¹", "methods_and_checks": ["Plane-wave PAW DFT on slabs in VASP 6.6.1, with each method's force constants at its own minimum, for the atoms around the named group alone. In the quantity's name, M stands for an added group's central atom, A for one of the face's own atoms other than C, N, O or a chalcogen, and Hal for a halogen. A mean is over r²SCAN+rVV10's modes of that motion, by our code's assignment, whatever their phase or intensity, so neither it nor a highest mode need be where a member's band peaks. The other methods' modes are matched to those. Anharmonicity, which these values lack, lowers a stretch of H by about 4%, or more if it's hydrogen-bonded. Against 27 measured bands of groups on oxides and nitrides, mostly as powders or films, r²SCAN+rVV10's wavenumbers (with anharmonicity for stretches of H, and otherwise harmonic) are a median 1.5% off, or 27 cm⁻¹, with 11 too high. 25 are within 6%, and the worst is 9% off. Of 24 differences of 20 cm⁻¹ or more between like bands, 19 have the right sign, and their median error is 60%. 2 more measured bands couldn't be matched with a calculated one. 1 hadn't finished, and couldn't turn the verdict. That missed our marks, which were a median of 2.5%, nine in ten within 6%, four signs in five, and differences to 50%."], "members": [{"member": "Hf(NMe₂)₄", "r²SCAN+rVV10": 1173.0, "rev-vdW-DF2": 1148.0, "PBEsol": 1178.0}, {"member": "HfCp(NMe₂)₃", "r²SCAN+rVV10": 1163.0, "rev-vdW-DF2": 1137.0, "PBEsol": 1164.0}], "agreement": {"margin": 10.0, "all methods": {"on_each_member's_sign": {"agree": 2, "disagree": 0}, "on_each_pair's_order": {"agree": 0, "disagree": 0, "too_close_to_tell": 1}}, "rev-vdW-DF2 against r²SCAN+rVV10": {"on_each_member's_sign": {"agree": 2, "disagree": 0}, "on_each_pair's_order": {"agree": 0, "disagree": 0, "too_close_to_tell": 1}, "mean_difference": -25.5, "mean_absolute_difference_as_percent_of_the_mean_size": 2.2, "mean_absolute_difference_in_changes_between_members_as_percent_of_their_mean_size": null}, "PBEsol against r²SCAN+rVV10": {"on_each_member's_sign": {"agree": 2, "disagree": 0}, "on_each_pair's_order": {"agree": 0, "disagree": 0, "too_close_to_tell": 1}, "mean_difference": 3.0, "mean_absolute_difference_as_percent_of_the_mean_size": 0.3, "mean_absolute_difference_in_changes_between_members_as_percent_of_their_mean_size": null}}}]}